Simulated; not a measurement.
{"formula": "Pr3Ni", "space_group": "Pnma", "property": "plasma frequency and Fermi velocity", "method": {"name": "r²SCAN", "program": "Our DFT code and BoltzTraP2 26.3.1", "known_error": "In our tests on 28 metals, its plasma frequencies missed the measured ones by 13% in the median and were mostly too high, most of all in the magnets Fe and FeSn, at 1.7 and 2.6 times the measured."}, "notes": ["BoltzTraP2 interpolated the bands from 3598 irreducible k-points. The sums over the Fermi surface are at 300 K, without spin–orbit coupling. The plasma frequency is Drude's, unscreened. All electrons are taken to have one mean free path λ, which isn't calculated. Correlations that make electrons heavier are left out.", "These are the figures of the magnetic order that is given, and can change much with that order.", "The remaining notes are on the crystal's structure and ground state.", "Pr is calculated as trivalent, with its 4f electrons held in the core, so their moment and levels are left out. Its PAW file is pslibrary's, regenerated with an added f projector that was set by agreement with VASP."], "caution": "The crystal's structure or ground state is in some doubt; see the notes after the results.", "structure": {"cell": {"a": 7.067, "b": 10.141, "c": 6.609}, "sites": [["Pr", "4c", 0.0351, 0.25, 0.1454], ["Pr", "8d", 0.1714, 0.0683, 0.6778], ["Ni", "4c", 0.3856, 0.25, 0.935]], "relaxed_in": "r²SCAN", "starting_structure": "a calculated one from the Materials Project"}, "values": {"plasma_frequency_eV": 1.92, "rms_fermi_velocity_1e5_m_per_s": 2.15, "resistivity_times_mean_free_path_1e-16_ohm_m2": 31.1, "lowest_plasma_frequency_eV": 1.77, "highest_plasma_frequency_eV": 2.04, "resistivity_times_mean_free_path_along_best_axis_1e-16_ohm_m2": 27.9, "resistivity_times_mean_free_path_along_worst_axis_1e-16_ohm_m2": 36.5, "spin_polarisation_of_current_percent": -1}, "ground_state": {"method": "r²SCAN", "program": "our DFT code", "energy_above_hull_meV_per_atom": 0, "magnetic_order_without_4f_moments": "ferromagnetic", "kind_of_order_is_decided_in_this_method": false}, "notes_on_the_results": {"notes": ["The plasma frequency is 2.04 eV along b, 1.94 along c and 1.77 along a, with a root mean square of 1.92.", "The resistivity times λ is 27.9 × 10⁻¹⁶ Ω m² along b, 30.3 along c and 36.5 along a, with a harmonic mean of 31.1.", "The mean plasma frequency is 1.35 eV for the majority spin and 1.36 eV for the minority spin, which add in squares. In these sums the two spins have 0.52 and 0.38 states per eV and atom, with root-mean-square velocities of 1.99 and 2.37 × 10⁵ m/s. With one relaxation time, the current's spin polarisation is 1%, in favour of the minority spin.", "The remaining notes are on the crystal's structure and ground state.", "The magnetic order is undecided, since a rougher run with opposed spins, which are slight within the atomic spheres, ended near or below parallel spins and wasn't followed up. DFT often gives a metal weak moments, outside its 4f shells, that the real one lacks, so this one's may not be real."]}, "run_times": {"this_property": ["Our DFT code, r²SCAN single point with band energies, 21 runs (16 atoms, 200 k-points, spin-polarised): from 76 s (bands at 42 k-points) to 3.1 min (bands at 450 k-points) on 16 vCPUs (AMD EPYC), summing to 47 min.", "BoltzTraP2, band interpolation and Boltzmann transport, 5 runs (16 atoms, 24 bands): from 4 s (42 irreducible k-points) to 17 s (1,400 irreducible k-points) on 4 vCPUs (AMD EPYC), summing to 37 s.", "BoltzTraP2, band interpolation and Boltzmann transport (16 atoms, 24 bands, 3,598 irreducible k-points): 79 s on 32 vCPUs (AMD EPYC).", "Together these used 13 vCPU-hours."]}}